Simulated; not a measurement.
{"title": "PH₂C(CH₃)₃(g) → PHC(CH₃)₃* + H*, at two bonded surface atoms (bare In and bare P) on InP(111)A-2×2", "sort": "dissociative adsorption", "process": "epitaxy on InP from the vapour, or its doping, pretreatment or contamination", "equation": "PH₂C(CH₃)₃(g) → PHC(CH₃)₃* + H*", "surface": "InP(111)A-2×2: one In vacancy in each 2×2 unit. It is clean. The site is two bonded surface atoms (In and P), which are bare. In the equation, * marks a group on the surface.", "molecules": ["tert-butylphosphine"], "series": [{"series": "dissociative adsorption, as the face changes (reaction: PH₂C(CH₃)₃(g) → PHC(CH₃)₃* + H*; crystal: InP; cover of the other sites: none)", "what_changes": "the face", "here": "(111)A-2×2, at two bonded surface atoms (bare In and bare P)"}, {"series": "dissociative adsorption, as the reaction changes (crystal: InP; face: (111)A-2×2; cover of the other sites: none; at two bonded surface atoms (bare In and bare P))", "what_changes": "the reaction", "here": "PH₂C(CH₃)₃(g) → PHC(CH₃)₃* + H*"}, {"series": "dissociative adsorption, as the crystal changes (reaction: PH₂C(CH₃)₃(g) → PHC(CH₃)₃* + H*; face: (111)A-2×2; cover of the other sites: none; site: two bonded surface atoms)", "what_changes": "the crystal", "here": "InP, at two bonded surface atoms (bare In and bare P)"}], "method": {"slab": "The slab has 8 atomic layers, and was built at the bulk's r²SCAN+rVV10 lattice constants. Its lowest two layers are held, as is the underside's ending of H on three dangling bonds in four. The top's reconstruction and cover were chosen, and weren't tested against others. For this record DFT relaxed all but the 33 held atoms of the slab's 102 (In₄₅P₄₈H₉), in a periodic cell of 14.42 by 14.42 Å at 60° (1.80 nm²) that is 30 Å high.", "dft": "Plane-wave PAW DFT in our DFT code, with a cutoff of 510 eV (around which the plane waves fade out), a 2×2 mesh of k-points shifted from Γ by 0.5 and 0.5 of a step, Gaussian smearing of 0.02 eV and a dipole correction. Each gas is one molecule in a box, at the same cutoff. Structures were converged on r²SCAN+rVV10's own forces, to 0.03 eV/Å unless a doubt says otherwise, by our optimiser, in which a learned potential only chooses the next point. Each energy is then a single point with a search for lower electronic states, magnetic ones included. The values in HSE06-D3(BJ), rev-vdW-DF2, RPBE and ωB97M-V are such single points on r²SCAN+rVV10's structures, and not those methods' own minima or saddles. RPBE has no dispersion term, so can put a state that dispersion binds, as it does a large adsorbed molecule, far too high.", "search": "Paths were searched with the potential PET-MAD (PET-MAD-S 1.6, learned from r²SCAN without spin), with D3(BJ) added. From 2 choices of reacting atoms it relaxed 112 poses with the bonds half made, tried to climb from 16 of them to saddles, and drove the bonds from 10 other starts, and found 24 paths, repeats included. The choices were of these sorts: PHC(CH₃)₃ goes to the In atom and H to the P atom; PHC(CH₃)₃ goes to the P atom and H to the In atom. 5 of the lowest paths were then tried in DFT. The record gives one that runs downhill from the gas if there is one, and otherwise the lowest, preferring those without side reactions. Each saddle has a negative curvature in DFT, and was followed down on both sides. A lower path, or another reaction altogether, may exist. Any barrier between the gas and the path's start wasn't searched for in DFT.", "zero_point_terms": "They are harmonic, from the vibrations of 10 atoms at and around the reacting bonds, with all the others held. Each is for r²SCAN+rVV10's own states, and needn't suit a method whose value is between others. None is given for a value whose free molecule isn't wholly among those atoms.", "warnings": "The optimiser's points go through the program's interface for dynamics, which can warn of a trajectory's energy whenever the search jumps to an unrelated structure. A real change of electronic state at a given structure shows against its single point, and is then listed as a doubt."}, "known_errors": ["This sort of step missed our check against measurements. Against 3 measured activation energies of hydrides' and HCl's sticking on Si(001) and Ge(001), with zero-point terms added and the lowest of our mechanisms for each, r²SCAN+rVV10 was off by 0.33 eV on average (98% of their mean size), and too low in each. On the same structures the error was 0.26 eV (77%) in HSE06-D3(BJ), 0.21 eV (62%) in rev-vdW-DF2, 0.19 eV (57%) in RPBE. An apparent activation energy of sticking is only a rough measure of the saddle's energy from the gas.", "In 94 random steps of this kind, a second search with two to four times the tries found a path more than 0.1 eV lower, or one with no barrier, in 6, where barriers averaged 1.0 eV. Six slower ones hadn't ended, and neither search can find a mechanism that wasn't among its routes.", "On our structures, mostly of non-metals, VASP's single points repeated 133 of r²SCAN+rVV10's barriers to 0.008 eV on average (1% of their mean size), and 159 reaction energies to 0.012 eV (1%). A finer k-mesh moved such values by under 0.01 eV on average (under 1%), and by 0.17 eV at most.", "Energies are electronic ones, extrapolated to no smearing, with no zero-point, thermal or entropy terms and no spin–orbit coupling. They hold for this slab and coverage, and the slab's size wasn't varied for this case."], "reacting_bonds": {"site_and_mechanism": "PHC(CH₃)₃ goes to the In atom and H to the P atom", "bonds_to_form": ["P103–In4", "H117–P13"], "bonds_to_break": ["P103–H117"]}, "outcome": "One saddle was found on the path.", "values": [{"quantity": "barrier", "definition": "The energy of the saddle less that of the path's start.", "eV": {"r²SCAN+rVV10": 1.11, "HSE06-D3(BJ)": 1.16, "rev-vdW-DF2": 1.09, "RPBE": 1.08, "ωB97M-V": 1.44}, "agreement": "The slab's 4 methods with dispersion span 0.35 eV, or 32% of r²SCAN+rVV10's value.", "zero_point_term_to_add_eV": {"r²SCAN+rVV10": -0.12}}, {"quantity": "saddle's energy from the gas", "definition": "The energy of the saddle less that of the reactants apart. It's negative where the saddle lies below the gas's level.", "eV": {"r²SCAN+rVV10": 0.27, "HSE06-D3(BJ)": 0.18, "rev-vdW-DF2": 0.38, "RPBE": 1.0, "ωB97M-V": 0.6}, "agreement": "The slab's 4 methods with dispersion agree on the sign, and span 0.42 eV, or 156% of r²SCAN+rVV10's value. RPBE, without dispersion, has the same sign as r²SCAN+rVV10."}, {"quantity": "reverse barrier", "definition": "The energy of the saddle less that of the path's end.", "eV": {"r²SCAN+rVV10": 0.98, "HSE06-D3(BJ)": 1.05, "rev-vdW-DF2": 0.93, "RPBE": 0.98, "ωB97M-V": 1.34}, "agreement": "The slab's 4 methods with dispersion span 0.41 eV, or 42% of r²SCAN+rVV10's value.", "zero_point_term_to_add_eV": {"r²SCAN+rVV10": -0.08}}, {"quantity": "adsorption energy", "definition": "The energy of the path's start less that of the reactants apart. It's negative where the gas binds, before it reacts. Only places near the reacting sites were searched.", "eV": {"r²SCAN+rVV10": -0.84, "HSE06-D3(BJ)": -0.98, "rev-vdW-DF2": -0.71, "RPBE": -0.08, "ωB97M-V": -0.84}, "agreement": "The slab's 4 methods with dispersion agree on the sign, and span 0.27 eV, or 32% of r²SCAN+rVV10's value. RPBE, without dispersion, has the same sign as r²SCAN+rVV10."}, {"quantity": "reaction energy", "definition": "The energy of the path's end less that of the reactants apart. It's negative where the step releases energy. The product is the minimum in which this path ends, and may not be the lowest.", "eV": {"r²SCAN+rVV10": -0.71, "HSE06-D3(BJ)": -0.86, "rev-vdW-DF2": -0.55, "RPBE": 0.02, "ωB97M-V": -0.74}, "agreement": "The slab's 4 methods with dispersion agree on the sign, and span 0.31 eV, or 44% of r²SCAN+rVV10's value."}], "rate_constants": {"about": "log₁₀ of rates in s⁻¹ over one saddle at one site, by harmonic transition-state theory. Each takes its method's energies, and r²SCAN+rVV10's quantum vibrations of the atoms that the zero-point terms cover, with those under 50 cm⁻¹ raised to that. The spread is that of the methods with dispersion. It isn't the whole error, since tunnelling, other paths, anharmonic motion and the other atoms' entropy are left out. None is given where a barrier is too low for the theory, or from a molecule that the method binds by under 3kT. They haven't been checked against measurements, and aren't rates of growth or etching.", "tables": [{"of": "From the path's start over the saddle. The molecule can desorb instead, so this doesn't rank gases by how readily they react.", "rates": [{"celsius": 400, "log10_per_second": {"r²SCAN+rVV10": 5.2, "HSE06-D3(BJ)": 4.8, "rev-vdW-DF2": 5.4, "RPBE": null, "ωB97M-V": 2.7}, "spread_in_decades": 2.7}, {"celsius": 550, "log10_per_second": {"r²SCAN+rVV10": 6.6, "HSE06-D3(BJ)": 6.3, "rev-vdW-DF2": 6.7, "RPBE": null, "ωB97M-V": 4.5}, "spread_in_decades": 2.2}, {"celsius": 700, "log10_per_second": {"r²SCAN+rVV10": 7.6, "HSE06-D3(BJ)": 7.3, "rev-vdW-DF2": 7.7, "RPBE": null, "ωB97M-V": 5.8}, "spread_in_decades": 1.9}]}, {"of": "Backwards from the path's end over the saddle.", "rates": [{"celsius": 400, "log10_per_second": {"r²SCAN+rVV10": 6.1, "HSE06-D3(BJ)": 5.5, "rev-vdW-DF2": 6.4, "RPBE": 6.0, "ωB97M-V": 3.3}, "spread_in_decades": 3.1}, {"celsius": 550, "log10_per_second": {"r²SCAN+rVV10": 7.3, "HSE06-D3(BJ)": 6.9, "rev-vdW-DF2": 7.6, "RPBE": 7.3, "ωB97M-V": 5.1}, "spread_in_decades": 2.5}, {"celsius": 700, "log10_per_second": {"r²SCAN+rVV10": 8.2, "HSE06-D3(BJ)": 7.8, "rev-vdW-DF2": 8.4, "RPBE": 8.2, "ωB97M-V": 6.3}, "spread_in_decades": 2.1}]}]}, "states": {"about": "All of these are r²SCAN+rVV10's, unless a key names another method. An atom's number is its place in the cell, and a bonded neighbour is any atom within about 1.3 times the sum of the covalent radii, which at a saddle can be a mere contact. Energies count from the surface before the step, with any arriving gas far away. An imaginary wavenumber is from DFT's curvature along a direction that the optimiser's model gave, so its size is a lower limit. Stiff vibrations are the harmonic ones above 1300 cm⁻¹, of the atoms around the reacting bonds alone. A slab's gap and edges are those of the whole thin slab at its k-points, surface states and underside included, so they aren't the material's own. Those points omit Γ, so they can overstate even the slab's gap, and serve only to compare states. Where a molecule has no bound empty level, its LUMO is a state of its box. The dipole is the whole cell's, and is positive where its positive end is on top.", "in_order": [{"state": "the surface before the step", "is": "a minimum", "bonded_neighbours_Å": {"In4": "P13 2.50, P17 2.50, P14 2.59", "P13": "In3 2.50, In4 2.50, In25 2.60"}, "bader_charges_e": {"In4": 0.82, "P13": -0.75}, "gap_eV": {"r²SCAN+rVV10": 1.49, "HSE06-D3(BJ)": 1.88}, "band_edges_from_the_vacuum_eV": {"r²SCAN+rVV10": {"highest_filled": -4.51, "lowest_empty": -3.02}, "HSE06-D3(BJ)": {"highest_filled": -4.69, "lowest_empty": -2.81}}, "dipole_e_Å": 0.15}, {"state": "the arriving gas", "is": "a molecule of PC₄H₁₁", "lengths_Å": {"P103–H117": 1.42}, "stiff_vibrations_per_cm": [2367, 2375], "bonded_neighbours_Å": {"P103": "H118 1.42, H117 1.42, C104 1.88", "H117": "P103 1.42"}, "bader_charges_e": {"P103": 1.44, "H117": -0.53}, "homo_lumo_gap_eV": {"r²SCAN+rVV10": 5.8, "HSE06-D3(BJ)": 6.06}}, {"state": "the path's start", "is": "a minimum", "energy_eV": -0.84, "lengths_Å": {"P103–In4": 2.75, "H117–P13": 4.01, "P103–H117": 1.41}, "stiff_vibrations_per_cm": [2405, 2423], "bonded_neighbours_Å": {"In4": "P17 2.53, P13 2.53, P14 2.61, P103 2.75", "P13": "In3 2.49, In4 2.53, In25 2.58", "P103": "H117 1.41, H118 1.41, C104 1.86, In4 2.75", "H117": "P103 1.41"}, "bader_charges_e": {"In4": 0.88, "P13": -0.78, "P103": 1.48, "H117": -0.51, "sum over the atoms from the gas": 0.12}, "gap_eV": {"r²SCAN+rVV10": 1.5, "HSE06-D3(BJ)": 1.88}, "dipole_e_Å": 0.83}, {"state": "the saddle", "is": "a saddle", "energy_eV": 0.27, "lengths_Å": {"P103–In4": 2.6, "H117–P13": 1.66, "P103–H117": 1.8}, "angles_deg": {"H117–P103–In4": 76, "P103–H117–P13": 127}, "imaginary_wavenumber_per_cm": 705, "stiff_vibrations_per_cm": [2376], "bonded_neighbours_Å": {"In4": "P17 2.52, P13 2.58, P103 2.60, P14 2.61", "P13": "H117 1.66, In3 2.49, In25 2.57, In4 2.58", "P103": "H118 1.42, H117 1.80, C104 1.88, In4 2.60", "H117": "P13 1.66, P103 1.80"}, "bader_charges_e": {"In4": 0.89, "P13": -0.72, "P103": 0.7, "H117": 0.03, "sum over the atoms from the gas": -0.15}, "gap_eV": {"r²SCAN+rVV10": 1.51, "HSE06-D3(BJ)": 1.9}, "dipole_e_Å": 0.42}, {"state": "the path's end", "is": "a minimum", "energy_eV": -0.71, "lengths_Å": {"P103–In4": 2.54, "H117–P13": 1.42, "P103–H117": 4.15}, "stiff_vibrations_per_cm": [2330, 2368], "bonded_neighbours_Å": {"In4": "P103 2.54, P17 2.55, P14 2.61, P13 2.63", "P13": "H117 1.42, In3 2.51, In25 2.57, In4 2.63", "P103": "H118 1.43, C104 1.90, In4 2.54", "H117": "P13 1.42"}, "bader_charges_e": {"In4": 0.91, "P13": -0.16, "P103": 0.6, "H117": -0.45, "sum over the atoms from the gas": -0.77}, "gap_eV": {"r²SCAN+rVV10": 1.5, "HSE06-D3(BJ)": 1.9}, "dipole_e_Å": 0.02}]}, "structures": {"about": "Positions in Å of the reacting groups and the atoms that hold them, with the vacuum along +z. The slab is periodic in its plane, so two bonded atoms may be printed a cell apart. The minima and saddles are r²SCAN+rVV10's.", "the path's start": "In3 13.11 2.24 17.78; In4 9.77 4.17 17.99; P13 10.66 1.82 17.71; P14 7.19 4.17 17.59; P17 10.67 6.51 17.69; In25 10.79 2.05 15.15; P103 9.65 4.12 20.73; C104 8.77 5.38 21.78; C105 9.04 5.13 23.26; H106 8.50 5.87 23.86; H107 8.71 4.14 23.57; H108 10.11 5.23 23.49; C109 9.28 6.77 21.36; H110 8.77 7.53 21.96; H111 10.35 6.87 21.53; H112 9.08 6.98 20.31; C113 7.28 5.26 21.48; H114 6.73 6.02 22.04; H115 7.07 5.41 20.42; H116 6.88 4.28 21.77; H117 9.21 2.90 21.29; H118 10.95 4.12 21.30", "the saddle": "In3 13.24 2.24 17.80; In4 9.72 4.25 18.21; P13 10.78 1.98 17.58; P14 7.20 4.19 17.56; P17 10.67 6.55 17.78; In25 10.77 2.03 15.01; P103 9.54 2.73 20.31; C104 8.41 2.92 21.80; C105 8.70 1.81 22.80; H106 8.02 1.89 23.66; H107 8.55 0.82 22.35; H108 9.72 1.86 23.18; C109 8.64 4.29 22.44; H110 7.96 4.42 23.30; H111 9.66 4.39 22.81; H112 8.45 5.10 21.74; C113 6.96 2.81 21.30; H114 6.27 2.90 22.14; H115 6.73 3.60 20.58; H116 6.79 1.84 20.82; H117 10.04 1.60 19.01; H118 10.81 2.84 20.93", "the path's end": "In3 13.34 2.20 17.82; In4 9.61 4.34 18.54; P13 10.84 2.23 17.57; P14 7.18 4.18 17.59; P17 10.67 6.52 17.74; In25 10.79 2.07 15.01; P103 9.51 3.77 21.01; C104 8.55 5.20 21.79; C105 8.84 5.16 23.29; H106 8.25 5.93 23.81; H107 8.58 4.19 23.72; H108 9.89 5.36 23.50; C109 8.92 6.58 21.24; H110 8.37 7.36 21.78; H111 9.99 6.78 21.35; H112 8.67 6.68 20.18; C113 7.06 4.94 21.55; H114 6.46 5.71 22.04; H115 6.82 4.93 20.49; H116 6.76 3.97 21.96; H117 10.38 0.99 18.06; H118 10.82 4.30 21.25"}, "run_times": ["relaxations with the learned potential PET-MAD and D3(BJ) (102 atoms): 43 s on 8 vCPUs (AMD EPYC).", "search for the step's paths with the learned potential PET-MAD and D3(BJ) (118 atoms): 2,085 s on 16 vCPUs (Intel Xeon).", "r²SCAN+rVV10 relaxation in our DFT code, with the learned potential PET-MAD choosing the steps, 4 runs (102 to 118 atoms): 49 to 711 s each on 16 vCPUs (AMD EPYC, Intel Xeon).", "r²SCAN+rVV10 single point in our DFT code, with a search for lower electronic states, 7 runs (102 to 118 atoms): 159 to 493 s each on 16 vCPUs (AMD EPYC, AMD EPYC 9755, Intel Xeon).", "r²SCAN+rVV10 relaxation of a molecule in our DFT code, with the learned potential PET-MAD choosing the steps (16 atoms): 19 s on 8 vCPUs (AMD EPYC).", "r²SCAN+rVV10 single point of a molecule in our DFT code, with a search for lower electronic states (16 atoms): 26 s on 8 vCPUs (AMD EPYC).", "r²SCAN+rVV10 search for saddles and their ends in our DFT code, with the learned potential PET-MAD choosing the steps (118 atoms): 7,452 s on 16 vCPUs (Intel Xeon).", "rev-vdW-DF2 single point of a molecule in our DFT code, with a search for lower electronic states (16 atoms): 16 s on 8 vCPUs (AMD EPYC).", "RPBE single point of a molecule in our DFT code, with a search for lower electronic states (16 atoms): 11 s on 8 vCPUs (AMD EPYC).", "HSE06-D3(BJ) single point of a molecule in our DFT code, with a search for lower electronic states (16 atoms): 23 s on 8 vCPUs (AMD EPYC).", "ωB97M-V single point of a molecule in our DFT code, with a search for lower electronic states (16 atoms): 53 s on 8 vCPUs (AMD EPYC).", "rev-vdW-DF2 single point in our DFT code, with a search for lower electronic states (102 atoms): 98 s on 16 vCPUs (AMD EPYC).", "RPBE single point in our DFT code, with a search for lower electronic states (102 atoms): 91 s on 16 vCPUs (AMD EPYC).", "HSE06-D3(BJ) single point in our DFT code, with a search for lower electronic states (102 atoms): 28 s on one H200.", "ωB97M-V single point in our DFT code, with a search for lower electronic states (102 atoms): 105 s on one H200.", "rev-vdW-DF2 single points on 3 structures in our DFT code, with a search for lower electronic states (118 atoms): 639 s on 16 vCPUs (Intel Xeon).", "RPBE single points on 3 structures in our DFT code, with a search for lower electronic states (118 atoms): 728 s on 16 vCPUs (Intel Xeon).", "HSE06-D3(BJ) single points on 3 structures in our DFT code, with a search for lower electronic states (118 atoms): 102 s on one H100.", "ωB97M-V single points on 3 structures in our DFT code, with a search for lower electronic states (118 atoms): 349 s on one H100.", "r²SCAN+rVV10 force constants by finite differences in our DFT code, 4 runs (102 to 118 atoms): 668 to 3,693 s each on 16 vCPUs (AMD EPYC, Intel Xeon).", "r²SCAN+rVV10 force constants by finite differences in our DFT code (16 atoms): 73 s on 8 vCPUs (AMD EPYC)."]}